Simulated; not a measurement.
{"formula": "Ba3Pd2Zn4", "space_group": "C2/m", "property": "Bader charges", "method": {"name": "r²SCAN, with Bader's analysis of the density", "program": "our DFT code", "known_error": "In our tests on over 100 crystals, our DFT code's and VASP's mean charges of an element differed by 0.01 e in the median, and by about 0.3 e at most, in perchlorates, where our DFT code's match a calculation with all the electrons."}, "notes": ["Sites are numbered by element in the order of the structure's list, and are given only where an element's atoms differ by 0.05 e or more.", "A Bader charge is not an oxidation state: in a salt it's usually smaller, and in an alloy it also counts how the atoms share the space.", "Our own script averages the atoms' charges, and gives any maximum of the density on a bond between two like atoms of a non-metal or metalloid to those atoms.", "Electrons between the atoms, as in an electride, count as an atom's unless the density has a maximum there."], "structure": {"cell": {"a": 11.888, "b": 4.355, "c": 9.873, "beta": 110.95}, "sites": [["Ba", "2a", 0, 0, 0], ["Ba", "4i", 0.3932, 0, 0.3162], ["Pd", "4i", 0.3256, 0, 0.7042], ["Zn", "4i", 0.1663, 0, 0.4365], ["Zn", "4i", 0.2713, 0, 0.9384]], "relaxed_in": "r²SCAN", "starting_structure": "a calculated one from the Alexandria database"}, "values": {"mean_charges_e": {"Ba": 1.14, "Pd": -1.04, "Zn": -0.34}, "charges_of_unlike_sites_e": {"Zn1": -0.17, "Zn2": -0.51}, "mean_basin_volumes_Å3": {"Ba": 29.3, "Pd": 28.2, "Zn": 23.6}}, "ground_state": {"method": "r²SCAN", "program": "our DFT code", "energy_above_hull_meV_per_atom": 46, "magnetic_order": "none"}, "notes_on_the_results": {"notes": ["The remaining notes are on the crystal's structure and ground state.", "Another structure of this formula, one from Alexandria in space group C2/m too but with its atoms arranged differently, lies 11 meV per atom below the crystal."]}, "run_times": {"this_property": ["Our DFT code, r²SCAN single point with Bader charges (9 atoms, 400 k-points): 18 s on 16 vCPUs (Intel Xeon)."]}}